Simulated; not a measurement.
{"formula": "LaPd6Sb3", "space_group": "P1", "property": "electric field gradients and quadrupole couplings", "method": {"name": "r²SCAN", "program": "our DFT code", "known_error": "In our tests on 74 crystals, 83 quadrupole couplings of various elements lay typically 10% from the measured ones, and within 25% four times in five, though small ones can be far off."}, "notes": ["The gradients are for atoms at rest. Vzz is the tensor's principal value of largest size. A coupling is the size of eQVzz/h, for the isotope's tabulated quadrupole moment Q (Stone, IAEA, INDC(NDS)-0833, 2021). A site's number counts its element's sites in the structure's order.", "Spin–orbit coupling is left out, which can move the gradients at and beside Sb. In our tests it moved some heavy elements' by next to nothing, and Bi's in Bi₂Se₃ by over half."], "caution": "Some of these results are doubtful; see the notes after them.", "structure": {"cell": {"a": 5.619, "b": 5.756, "c": 7.367, "alpha": 68.57, "beta": 80.83, "gamma": 63.03}, "sites": [["La", "1a", 0, 0, 0], ["Pd", "1a", 0.0387, 0.9214, 0.6003], ["Pd", "1a", 0.1122, 0.3983, 0.6017], ["Pd", "1a", 0.4464, 0.4404, 0.2147], ["Pd", "1a", 0.5139, 0.9096, 0.1915], ["Pd", "1a", 0.5887, 0.4852, 0.5627], ["Pd", "1a", 0.7614, 0.6346, 0.895], ["Sb", "1a", 0.3411, 0.4003, 0.8927], ["Sb", "1a", 0.5423, 0.9762, 0.543], ["Sb", "1a", 0.9469, 0.3854, 0.2783]], "relaxed_in": "r²SCAN", "starting_structure": "a calculated one from the Alexandria database"}, "values": {"sites": {"La": {"Vzz_1e21_V_per_m2": 5.54, "asymmetry": 0.85, "isotope": "139La", "quadrupole_coupling_size_MHz": 27.6, "highest_NQR_line_MHz": 5.45}, "Pd1": {"Vzz_1e21_V_per_m2": 6.41, "asymmetry": 0.61, "isotope": "105Pd", "quadrupole_coupling_size_MHz": 102, "highest_NQR_line_MHz": 28.9}, "Pd2": {"Vzz_1e21_V_per_m2": -5.71, "asymmetry": 0.81, "isotope": "105Pd", "quadrupole_coupling_size_MHz": 91.1, "highest_NQR_line_MHz": 24.8}, "Pd3": {"Vzz_1e21_V_per_m2": 6.6, "asymmetry": 0.28, "isotope": "105Pd", "quadrupole_coupling_size_MHz": 105, "highest_NQR_line_MHz": 31.1}, "Pd4": {"Vzz_1e21_V_per_m2": 10.3, "asymmetry": 0.34, "isotope": "105Pd", "quadrupole_coupling_size_MHz": 165, "highest_NQR_line_MHz": 48.4}, "Pd5": {"Vzz_1e21_V_per_m2": -5.75, "asymmetry": 0.56, "isotope": "105Pd", "quadrupole_coupling_size_MHz": 91.7, "highest_NQR_line_MHz": 26.1}, "Pd6": {"Vzz_1e21_V_per_m2": -5.85, "asymmetry": 0.77, "isotope": "105Pd", "quadrupole_coupling_size_MHz": 93.4, "highest_NQR_line_MHz": 25.7}, "Sb1": {"Vzz_1e21_V_per_m2": 6.86, "asymmetry": 0.07, "Vzz_axis": "at 35° to its shortest bond (to Pd)", "isotope": "121Sb", "quadrupole_coupling_size_MHz": 90.1, "highest_NQR_line_MHz": 27.0}, "Sb2": {"Vzz_1e21_V_per_m2": -6.8, "asymmetry": 0.72, "Vzz_axis": "towards a neighbouring Pd", "isotope": "121Sb", "quadrupole_coupling_size_MHz": 89.3, "highest_NQR_line_MHz": 24.8}, "Sb3": {"Vzz_1e21_V_per_m2": -15.0, "asymmetry": 0.36, "Vzz_axis": "at 70° to its shortest bond (to Pd)", "isotope": "121Sb", "quadrupole_coupling_size_MHz": 196, "highest_NQR_line_MHz": 57.5}}}, "ground_state": {"method": "r²SCAN", "program": "our DFT code", "energy_above_hull_meV_per_atom": 121, "magnetic_order": "none"}, "notes_on_the_results": {"notes": ["By Löwdin's projections, Sb1's p orbital along the axis of Vzz holds 1.09 electrons, and the two across it 1.17 each on average; Sb2's p orbital along the axis of Vzz holds 1.13 electrons, and the two across it 1.08 each on average; Sb3's p orbital along the axis of Vzz holds 1.25 electrons, and the two across it 1.08 each on average. These counts move charge from anions to cations, so they compare only between sites with like neighbours, and to about 0.03 electron. In our tests an imbalance of under 0.2 electron followed the gradient poorly.", "The gradient at Pd1, Pd2, Pd3, Pd4, Pd5 and Pd6 is what is left of large parts that cancel. In our repeats of gradients over 0.3 × 10²¹ V/m² that passed our other checks, our DFT code's and VASP's sizes differed by over a quarter at 3 of 36 sites of Pd and 12 of 55 of Pt.", "At La, Pd1, Pd2, Pd3, Pd4, Pd5 and Pd6, a coarser mesh of k-points may change the gradient by up to a quarter, or by 0.04 × 10²¹ V/m² where it is small.", "Where the asymmetry is near 1, Vzz's sign and axis say little."]}, "run_times": {"this_property": ["Our DFT code, r²SCAN single point with electric field gradients, 2 runs (10 atoms): 2.2 min (1,056 k-points) and 4.5 min (2,100 k-points) on 16 vCPUs (Intel Xeon).", "Our DFT code, r²SCAN single point (10 atoms, 486 k-points): 94 s on 16 vCPUs (Intel Xeon).", "Together these used 2.2 vCPU-hours."]}}